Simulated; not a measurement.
{"formula": "CaV2Ga4", "space_group": "I4/mmm", "property": "altermagnetism and spin splitting", "method": {"name": "r²SCAN", "program": "dft", "known_error": "Its classing of a given order agreed with a second analysis for all 137 antiferromagnets in our tests, so it is as sure as the calculated order and structure."}, "notes": ["The remaining notes are on the crystal's structure and ground state.", "r²SCAN can give a metal moments that are too large, or that the real one lacks, and can choose the wrong order."], "values": {"is_altermagnet": false, "largest_spin_moment_within_a_sphere_μB": 2.0}, "structure": {"cell": {"a": 6.657, "c": 5.314}, "sites": [["Ca", "2a", 0, 0, 0], ["V", "4d", 0, 0.5, 0.25], ["Ga", "8h", 0.303, 0.303, 0]], "relaxed_in": "r²SCAN", "starting_structure": "a calculated one, made by putting other elements into a structure from the Materials Project or the Crystallography Open Database and relaxing it with the learned potential PET-OMat"}, "ground_state": {"method": "r²SCAN", "program": "dft", "energy_above_hull_meV_per_atom": 0, "magnetic_order": "antiferromagnetic"}, "notes_on_the_results": {"notes": ["In the calculated order, spins are opposed in all of the V–V pairs at 2.66 Å. The real crystal's pattern can be another.", "It isn't an altermagnet, since a translation takes one spin's atoms to the other's, which makes the two spins' bands the same at every k-point. None of the orders that were searched is one."]}}